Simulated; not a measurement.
{"formula": "Ba2ZnWO6", "space_group": "Fm-3m", "property": "each d shell's own U and V, and the gap and moments with them", "method": {"name": "linear response for U and V in r²SCAN, starting from the crystal as relaxed in r²SCAN", "program": "dft", "settings": {"element": "W"}, "run_in": "r²SCAN+U+V", "as_run": ["The DFT code calculated U and V by linear response in r²SCAN, without spin and with no atom moved, and repeated that until they were self-consistent."], "by_quantity": ["band gap: r²SCAN with its own U and V"], "in_general": "U, the repulsion within a d shell, and V, that with the ligands' p shells, come from their occupations' response to shifted levels, self-consistently in r²SCAN, on the ground state's structure and magnetic order. A U belongs to its functional and orbitals, here the 2+ ions'. Gaps missed measured ones by 0.4 eV on average in chlorides, bromides and chalcogenides, and 1 in oxides. MnF₂'s is over 3 eV too narrow. The DFT code calculates the states, their responses and each U and V. Our own scripts take means, gaps and orbitals' shares from its outputs, and the middle of any V that it gives only as a range.", "caveats": ["U and V are calculated, but the orbitals on which they act were chosen here partly for giving gaps nearer to some measured ones, perhaps including this crystal's."]}, "notes": ["The DFT code calculated U and V by linear response in r²SCAN, without spin and with no atom moved, and repeated that until they were self-consistent."], "structure": {"cell": {"a": 8.126}, "sites": [["Ba", "8c", 0.25, 0.25, 0.25], ["Zn", "4a", 0, 0, 0], ["W", "4b", 0.5, 0.5, 0.5], ["O", "24e", 0.2627, 0, 0]], "relaxed_in": "r²SCAN", "starting_structure": "a calculated one from the Materials Project"}, "values": {"mean_U_by_linear_response_in_r²SCAN_in_eV": 4.07, "mean_V_to_the_ligands_by_linear_response_in_r²SCAN_in_eV": 1.48, "band_gap_by_r²SCAN+U+V_in_eV": 4.29, "band_gap_by_r²SCAN+U_with_its_own_U_and_no_V_in_eV": 3.65, "largest_moment_of_an_atom_by_r²SCAN+U+V_in_μB": 0}, "notes_on_the_results": {"notes": ["U: W 4.07 eV. V: W–O 1.48 eV at 1.93 Å.", "Raising the d levels of one W atom drives electrons out of its shell at 0.391 per eV with the potential held, and at 0.168 once the other electrons have responded. U is roughly the difference of those two rates' reciprocals.", "Occupations of the natural d orbitals, out of 1: W, 3.51 electrons, 0.39 × 2, 0.33 × 3 of each spin.", "Band gap: U and V give 4.29 eV, the same U alone gives 3.65 eV, and plain r²SCAN gives 3.41 eV.", "Within 0.3 eV of the k-mesh's band edges, the valence band is 91% O p, and the conduction band 65% W d, 17% O p and 17% other orbitals. Here d is counted on the 2+ ions' orbitals, and the other orbitals are all the rest, such as s bands and the other cations' empty shells."]}, "run_times": {"this_calculation": ["r²SCAN+U+V self-consistent Hubbard parameters by DFPT with ground states and bands (10 atoms, 2×2×2 k-mesh, 16-point q-mesh): 4.2 min on 4 vCPUs (Intel Xeon)."]}}